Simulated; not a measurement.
{"formula": "SrV2F6", "space_group": "P-31m", "property": "phonon spectrum", "method": {"name": "harmonic phonons by finite displacements in r²SCAN+U", "program": "The DFT code for the forces and phonopy 4.13 for the interpolation, with our own scripts for the force constants and sums", "known_error": "In our tests of r²SCAN on magnetic insulators, mostly with a U, the highest optical frequency at Γ, without any longitudinal shift, was typically 1% from the measured one and at worst 35% (17 crystals), and the entropy, which lacks the spins' part, up to 22% too low (4)."}, "notes": ["The force constants are from frozen waves at 4 distinct wavevectors, on a superlattice that is at least 10 Å across.", "The LO–TO splitting is from Born charges and ε∞ found by perturbation theory with PBEsol+U, on the crystal as relaxed in PBEsol+U, with a U of 2.4 eV on V, so the longitudinal modes and the highest frequency are less sure than the rest.", "The optical frequencies at Γ are without the shift of the longitudinal modes.", "The sums over the modes are given whether or not the crystal survives to each temperature, and leave out anharmonicity, thermal expansion and the spins' part.", "An instability between the calculated wavevectors could be missed, as could a weak one to a uniform strain.", "The Debye temperature is that of a Debye spectrum with the same mean frequency, and can lie far from the usual one, which rests on the sound waves.", "The dispersion's lines are in the reciprocal axes of the conventional cell, and run from Γ up to the wave that doubles the primitive cell. A point with * is interpolated, which is least sure for the lowest branches, and can make a real mode imaginary. At ζ = 0 the longitudinal modes have their shift for that direction.", "The remaining notes are on the crystal's structure and ground state.", "In our tests on five chlorides and bromides, the gap in r²SCAN with a U was up to 1.5 eV too narrow. We have tested no fluoride, whose gap may be several eV too narrow.", "r²SCAN+U can choose the wrong magnetic order, or give one to a crystal that really has none."], "structure": {"cell": {"a": 5.397, "c": 5.287}, "sites": [["Sr", "1a", 0, 0, 0], ["V", "2d", "1/3", "2/3", 0.5], ["F", "6k", 0.3543, 0, 0.2833]], "relaxed_in": "r²SCAN+U (U = 1 eV on V)", "starting_structure": "a calculated one from the Alexandria database"}, "values": {"has_imaginary_modes": false, "highest_frequency_cm-1": 511, "optical_frequencies_at_gamma_cm-1": [99, 137, 137, 142, 142, 160, 170, 170, 202, 232, 232, 234, 330, 330, 354, 354, 362, 392, 396, 396, 413, 413, 423, 445], "highest_longitudinal_frequency_at_gamma_cm-1": 511, "frequencies_at_zone_boundary_cm-1": {"L": [41, 68, 86, 93, 103, 130, 134, 142, 148, 164, 188, 199, 230, 242, 243, 325, 329, 352, 360, 378, 400, 406, 420, 421, 431, 434, 437], "M": [56, 67, 80, 104, 111, 126, 127, 144, 163, 184, 202, 203, 206, 209, 248, 325, 327, 344, 371, 380, 388, 401, 413, 415, 421, 445, 483], "A": [86, 86, 96, 104, 104, 122, 122, 166, 168, 181, 181, 186, 212, 237, 237, 328, 328, 355, 355, 362, 389, 401, 401, 408, 408, 452, 509]}, "dispersion_cm-1": {"(ζ, 0, 0)": {"ζ = 0": [0, 0, 0, 100, 137, 137, 142, 160, 165, 169, 170, 202, 232, 232, 234, 330, 330, 354, 355, 362, 392, 396, 413, 413, 423, 445, 502], "ζ = 1/4*": [35, 50, 84, 103, 107, 133, 140, 141, 154, 178, 191, 199, 216, 226, 246, 328, 329, 348, 361, 371, 392, 401, 412, 414, 423, 442, 494], "ζ = 1/2": [56, 67, 80, 104, 111, 126, 127, 144, 163, 184, 202, 203, 206, 209, 248, 325, 327, 344, 371, 380, 388, 401, 413, 415, 421, 445, 483]}, "(ζ, ζ, 0)": {"ζ = 0": [0, 0, 0, 100, 137, 137, 142, 160, 165, 169, 170, 202, 232, 232, 234, 330, 330, 354, 355, 362, 392, 396, 413, 413, 423, 445, 502], "ζ = 1/3*": [65, 65, 83, 83, 100, 118, 138, 165, 165, 192, 201, 201, 209, 209, 237, 313, 338, 338, 373, 385, 394, 394, 409, 409, 443, 443, 474], "ζ = 1/2": [56, 67, 80, 104, 111, 126, 127, 144, 163, 184, 202, 203, 206, 209, 248, 325, 327, 344, 371, 380, 388, 401, 413, 415, 421, 445, 483]}, "(0, 0, ζ)": {"ζ = 0": [0, 0, 0, 121, 137, 137, 142, 142, 160, 169, 169, 202, 232, 232, 247, 330, 330, 354, 354, 362, 392, 396, 396, 413, 413, 445, 511], "ζ = 1/4*": [48, 48, 67, 128, 128, 132, 132, 140, 164, 175, 175, 192, 235, 235, 236, 329, 329, 354, 354, 362, 391, 398, 398, 411, 411, 448, 510], "ζ = 1/2": [86, 86, 96, 104, 104, 122, 122, 166, 168, 181, 181, 186, 212, 237, 237, 328, 328, 355, 355, 362, 389, 401, 401, 408, 408, 452, 509]}}, "density_of_states": {"bin_width_cm-1": 40, "percent_of_modes": [1, 8, 11, 13, 11, 9, 3, 1, 11, 12, 15, 4, 2]}, "mean_frequency_cm-1": 257, "mean_frequency_by_element_cm-1": {"Sr": 138, "V": 258, "F": 276}, "debye_temperature_of_the_mean_frequency_K": 492, "widest_gap_cm-1": 56, "branch_groups": [{"branches": 15, "range_cm-1": [0, 257], "kinetic_energy_percent": {"F": 57, "V": 24, "Sr": 19}}, {"branches": 12, "range_cm-1": [313, 511], "kinetic_energy_percent": {"F": 79, "V": 20}}], "zero_point_energy_meV_per_atom": 47.7, "vibrational_free_energy_meV_per_atom": {"50 K": 47, "100 K": 45, "200 K": 32, "298 K": 9, "600 K": -99, "1000 K": -300}, "vibrational_entropy_J_per_K_mol_atoms": {"50 K": 2.3, "100 K": 7.5, "200 K": 17.8, "298 K": 25.8, "600 K": 41.8, "1000 K": 54.3}, "isochoric_heat_capacity_J_per_K_mol_atoms": {"50 K": 4.7, "100 K": 10.9, "200 K": 18.4, "298 K": 21.5, "600 K": 24.0, "1000 K": 24.6}, "isochoric_specific_heat_at_298_K_J_per_g_K": 0.637, "mean_on_site_force_constant_N_per_m": {"Sr": 125, "V": 256, "F": 104}, "rms_displacement_along_one_axis_at_298_K_Å": {"Sr": 0.098, "V": 0.096, "F": 0.131}, "rms_displacement_along_one_axis_at_0_K_Å": {"Sr": 0.042, "V": 0.045, "F": 0.068}, "rms_displacement_by_axis_at_298_K_Å": {"Sr": {"c": 0.085, "perpendicular to c": 0.103}, "V": {"c": 0.103, "perpendicular to c": 0.093}, "F": {"c": 0.139, "perpendicular to c": 0.127}}}, "ground_state": {"method": "r²SCAN+U", "program": "dft", "energy_above_hull_meV_per_atom": 28, "magnetic_order": "antiferromagnetic"}, "notes_on_the_results": {"notes": ["The zone's boundary is listed only where a wave doubles the cell. The softest mode there has 41% of its kinetic energy on Sr, 36% on F and 23% on V, and moves the atoms mostly perpendicular to c.", "The forces are those of its calculated antiferromagnetic order at 0 K."]}, "run_times": {"this_property": ["r²SCAN+U single point (9 atoms, 192 k-points, spin-polarised): 21 s on 4 vCPUs (AMD EPYC).", "r²SCAN+U single point, 28 runs (spin-polarised): from 13 s (9 atoms, 192 k-points) to 32 s (18 atoms, 96 k-points) on 16 vCPUs, summing to 11 min.", "PBEsol+U single point, 2 runs (9 atoms, spin-polarised): 8 s (81 k-points) and 13 s (7×7×7 k-mesh) on 4 vCPUs (AMD EPYC).", "PBEsol+U relaxation (9 atoms, 81 k-points, spin-polarised, 5 steps): 12 s on 4 vCPUs (AMD EPYC).", "PBEsol+U single point with band energies, 2 runs (9 atoms, 7×7×7 k-mesh, spin-polarised): 14 s (bands at 6 k-points) and 23 s (bands at 66 k-points) on 4 vCPUs (AMD EPYC).", "PBEsol+U DFPT permittivity and Born charges with their ground state (9 atoms, 5×5×5 k-mesh, further k-points of its own for the field's response, spin-polarised): 11 s on 16 vCPUs (AMD EPYC).", "phonopy, phonon spectrum and thermal properties from given force constants (9 atoms): 2 s on 4 vCPUs (AMD EPYC).", "phonopy, phonon density of states from given force constants (9 atoms): 2 s on 4 vCPUs (AMD EPYC).", "phonopy, phonon dispersion from given force constants (9 atoms): 2 s on 4 vCPUs (AMD EPYC).", "Together these used 3.1 vCPU-hours."]}}